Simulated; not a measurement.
{"formula": "Na4Sr3P4", "space_group": "Immm", "property": "band gap", "method": {"name": "HSE06, without phonons or spin–orbit coupling, but for the values that name the coupling", "program": "dft", "known_error": "In our tests on 27 semiconductors to which it gave under 1 eV, HSE06 missed the measured gap by 0.2 eV on average."}, "notes": ["HSE06's band edges were sought on its k-mesh, at points where the ground state's bands lie at or near their edges, and where its own levels pointed to a narrower gap. So a place that symmetry doesn't fix is usually taken from those bands, and is only rough.", "Coordinates of k are in the reciprocal axes of the conventional cell."], "values": {"band_gap_eV": 0.83, "gap_type": "indirect", "valence_top_at": "zone-boundary point k = (0, 0, 1)", "conduction_bottom_at": "near k = (0, 0.5, 0)", "least_direct_gap_eV": 1.04, "least_direct_gap_at": "near k = (0, 0.5, 0)", "band_gap_with_spin_orbit_eV": 0.83}, "structure": {"cell": {"a": 4.661, "b": 7.434, "c": 15.253}, "sites": [["Na", "8l", 0, 0.2986, 0.3246], ["Sr", "2a", 0, 0, 0], ["Sr", "4j", 0.5, 0, 0.3759], ["P", "4h", 0, 0.1547, 0.5], ["P", "4i", 0, 0, 0.2074]], "relaxed_in": "r²SCAN", "starting_structure": "a calculated one from the Open Quantum Materials Database"}, "ground_state": {"method": "r²SCAN", "program": "dft", "energy_above_hull_meV_per_atom": 67, "band_gap_eV": 0.47, "magnetic_order": "none"}, "notes_on_the_results": {"notes": ["Spin–orbit coupling doesn't change the gap in r²SCAN on this structure, and so is taken not to change HSE06's."]}, "run_times": {"this_property": ["HSE06 single point with band energies (11 atoms, 72 k-points, bands at 3 k-points): 22 s on 16 vCPUs (Intel Xeon).", "r²SCAN+SOC single point with band energies (11 atoms, 72 k-points, with a search for the band edges over many further k-points): 9 s on 16 vCPUs (Intel Xeon).", "Together these used 8.3 vCPU-minutes.", "Of these, the runs added for a study of the band edges with spin–orbit coupling (methods run: r²SCAN+SOC) used 2.4 vCPU-minutes.", "A calculation may also rest on runs that weren't added for it."]}}